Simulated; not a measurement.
{"step": "CH2C(O)CCO* → CHC(O)CCO* + H*", "face": "Ir(211)", "about": "Part of a network of reactions for the thermal atomic layer deposition of Ir on itself. The slab was cut from the crystal at rev-vdW-DF2's lattice (a = 3.859 Å), and is 8.5 Å thick, with its lowest 50% of atoms held. It has (111) terraces three atoms wide, between (100) steps. In rev-vdW-DF2's tests of this slab with Cl, CO and an adatom, a finer k-mesh than the energies' moved an energy of adsorption by up to 0.008 eV (0.4%), a wider cell (where the site was the same) by 0.009 eV (0.5%), and more held layers by 0.02 eV (1.2%), where the percentages are of those energies' mean size.", "method": "Plane-wave PAW DFT in our DFT code. rev-vdW-DF2 made the structures and vibrations, from starts that learned potentials proposed, and r²SCAN+rVV10, optB88-vdW and RPBE are single points on those structures. optB88-vdW is close kin to rev-vdW-DF2, so their agreement shows little, and RPBE has no dispersion, so it binds large fragments too weakly. A star marks what is adsorbed. Each fragment is alone in its cell on a clean face, where a film that grows is crowded and rough. Energies are electronic, with no zero-point energy unless they say so. The slab is Ir72, with its lowest 36 atoms held, in a cell of 1.09 nm² by 25 Å, with a dipole correction. Its k-mesh is 2×2 shifted for structures and 3×3 shifted for energies, which are extrapolated from a Gaussian smearing of 0.2 eV. Each energy had a search for lower electronic states. rev-vdW-DF2's also tested for a magnet, and the other methods have spin only where it found one. Wavenumbers are with the slab held still, so by the reduced mass the stretch of a bond to one of its atoms is too low, by up to about half where that atom is much the lighter. Reactants and products are each at their lowest found, and apart, from runs that aren't among those timed here. Atoms count as bonded within 1.22 times the sum of their covalent radii plus 0.1 Å, and hollows of different stacking aren't told apart.", "search": "The learned potential PET-MAD began 18 scans and 40 guesses with the bonds half made, and refined the lowest, which it also tried at 24 other places. Another learned potential climbed from 32 copies of the lowest tops. DFT tried 3 of the lowest paths, and a lower one may exist. Moves between sites and conformers are taken to be faster than the step. One calculator jumped between all these structures, which is the likely cause of any warning on its trajectory's energy.", "known_errors": ["Against 15 barriers of small molecules on Ru, Rh, Ir and NiAl, derived from measurements (three are those of functionals that match molecular beams, one of them RPBE), the mean absolute error was 0.41 eV (46% of the mean size) in rev-vdW-DF2, 0.50 (55%) in r²SCAN+rVV10, 0.35 (39%) in optB88-vdW and 0.16 (18%) in RPBE. On average rev-vdW-DF2 put the 7 from the gas 0.56 eV (77%) too low, the 5 splittings on the surface 0.29 eV (31%) too low and the 3 recombinations 0.28 eV (22%) too high. In rev-vdW-DF2, 29 differences between them of over 0.2 eV (0.87 on average) were 58% off, and 86% had the right sign. So rev-vdW-DF2 missed our pass mark (0.2 eV and 25%, with differences under 50% off and 85% right in sign). RPBE met it. Trends between faces are barely tested. No measured case had a halogen, a precursor or a large ligand, or was on Mo or a silicide.", "A random 162 steps were searched again on PET-MAD alone, about three times as hard and from another seed. In rev-vdW-DF2 its top was over 0.1 eV lower (about 14% of a typical barrier) in 24, and that much higher in 11. Only 10 of the lower ones were converged saddles that lead to the products, and those were at most 0.5 eV lower.", "As a test of the program alone, VASP made r²SCAN+rVV10 single points on the same structures for 1099 steps of smaller fragments without spin. Its barriers differed from our DFT code's by a mean 0.004 eV (0.6% of their mean size), and by at most 0.03."], "outcome": "The top is a saddle that was converged on DFT's forces, with a negative curvature along its mode. DFT relaxations from its two sides gave the structures before and after it. Those could stop at 0.05 eV/Å, so either may be a shelf and no true minimum.", "top_above_the_reactants_eV": {"rev-vdW-DF2": 0.64, "r²SCAN+rVV10": 0.67, "optB88-vdW": 0.67, "RPBE": 0.47, "range": "0.20 eV, 33% of their mean size (0.03 eV without RPBE)"}, "reaction_energy_eV": {"rev-vdW-DF2": -0.11, "r²SCAN+rVV10": -0.22, "optB88-vdW": -0.02, "RPBE": -0.21, "range": "0.20 eV, 143% of their mean size (0.20 eV without RPBE)", "signs": "too near zero to tell"}, "rates": {"about": "By transition-state theory, at kT/h over the highest in free energy of the top and the two sides, with no tunnelling, diffusion or count of equivalent paths. Where two fragments meet, a constant is per site, and is to be multiplied by both coverages. The adsorbate's atoms vibrate harmonically on a rigid slab, with imaginary modes and those under 50 cm⁻¹ raised to that, which understates the entropy of what is loosely bound.", "°C": [200, 300, 400], "forward": {"rev-vdW-DF2_zero_point_change_to_the_top_eV": -0.15, "rev-vdW-DF2_prefactor_over_the_top_at_300_°C_per_s": "2.6e+13", "log10_rate_constant_per_s": {"rev-vdW-DF2": [8.2, 9.2, 9.9], "r²SCAN+rVV10": [7.8, 8.9, 9.6], "optB88-vdW": [7.8, 8.9, 9.6], "RPBE": [10.0, 10.7, 11.2], "range": [2.2, 1.8, 1.6], "range_without_RPBE": [0.4, 0.3, 0.3]}}, "backward": {"rev-vdW-DF2_zero_point_change_to_the_top_eV": -0.01, "rev-vdW-DF2_prefactor_over_the_top_at_300_°C_per_s": "6.9e+12", "log10_rate_constant_per_s": {"rev-vdW-DF2": [5.0, 6.4, 7.4], "r²SCAN+rVV10": [3.4, 5.1, 6.3], "optB88-vdW": [5.6, 6.9, 7.8], "RPBE": [5.7, 7.0, 7.9], "range": [2.3, 1.9, 1.6], "range_without_RPBE": [2.2, 1.8, 1.5]}}}, "in_rev-vdW-DF2": {"apart": {"CH2C(O)CCO*": "C to 1 Ir (×3); O to 1 Ir; C to 2 Ir", "CHC(O)CCO*": "C to 2 Ir (×2); C to 1 Ir", "H*": "H to 2 Ir"}, "along_the_path": {"before": {"eV_against_the_top_on_the_structures_mesh": -0.08, "parting_C1–H2_Å": 1.21, "bonded": "C to 2 Ir (×2); H to 1 Ir; C to 1 Ir"}, "top": {"eV_against_the_top_on_the_structures_mesh": 0.0, "parting_C1–H2_Å": 1.48, "bonded": "C to 2 Ir (×2); H to 1 Ir; C to 1 Ir"}, "after": {"eV_against_the_top_on_the_structures_mesh": -0.7, "parting_C1–H2_Å": 2.84, "bonded": "C to 2 Ir (×2); H to 2 Ir; C to 1 Ir"}}, "at_the_top": {"bonds_to_the_slab_Å": {"C1–Ir(s)": [2.07, 2.2], "H2–Ir(s)": [1.67], "C6–Ir(s)": [2.08, 2.1], "C7–Ir(s)": [2.08]}, "own_bonds_Å": {"C1–H3": 1.1, "C1–C4": 1.51, "C4–O5": 1.22, "C4–C6": 1.52, "C6–C7": 1.48, "C7–O8": 1.2}, "bader_charge_e": -0.6, "bader_charges_e": {"C1": -0.28, "H2": 0.02, "H3": 0.1, "C4": 1.01, "O5": -1.05, "C6": -0.24, "C7": 0.89, "O8": -1.05}, "work_function_eV": {"clean": 5.53, "with_it": 5.94}, "d_band_centre_of_the_bonded_atoms_when_clean_eV": -2.12, "largest_move_of_a_slab_atom_Å": 0.12, "wavenumbers_cm-1": "742i 68 85 169 211 260 284 338 395 465 501 558 615 663 704 856 911 963 1071 1126 1647 1705 1880 2961", "structure_Å": "C1 0.00 0.00 1.49; H2 -1.32 0.64 1.69; H3 -0.08 -0.53 2.46; C4 0.94 1.18 1.60; O5 1.76 1.26 2.50; C6 0.77 2.31 0.59; C7 0.19 3.57 1.11; O8 -0.21 3.89 2.20; Ir(s) -1.67 0.31 0.09; Ir(s) 0.49 -1.39 0.04; Ir(s) -0.15 2.08 -1.27; Ir(s) 2.32 2.95 -0.64; Ir(s) 0.17 4.73 -0.62"}}, "run_times": ["a search for a fragment's poses with the learned potential PET-MAD (80 atoms): 501 s on 16 vCPUs (AMD EPYC).", "a search for a step's saddles with the learned potential PET-MAD (80 atoms): 1,830 s on 16 vCPUs (Intel Xeon).", "rev-vdW-DF2 search for a saddle and its ends in our DFT code, with the learned potential PET-MAD choosing the steps, 2 runs (80 atoms): 687 to 775 s each on 16 vCPUs (AMD EPYC, Intel Xeon).", "rev-vdW-DF2 relaxation of a slab in our DFT code (72 atoms): 37 s on 16 vCPUs (AMD EPYC).", "rev-vdW-DF2 single point on a slab in our DFT code, with a search for lower electronic states, 3 runs (72 to 80 atoms): 23 to 1,627 s each on 16 vCPUs (AMD EPYC, Intel Xeon).", "r²SCAN+rVV10 single point on a slab in our DFT code, with a search for lower electronic states, 2 runs (72 to 80 atoms): 120 to 270 s each on 16 vCPUs (AMD EPYC, Intel Xeon).", "optB88-vdW single point on a slab in our DFT code, with a search for lower electronic states, 2 runs (72 to 80 atoms): 48 to 131 s each on 16 vCPUs (AMD EPYC, Intel Xeon).", "RPBE single point on a slab in our DFT code, with a search for lower electronic states, 2 runs (72 to 80 atoms): 37 to 78 s each on 16 vCPUs (AMD EPYC, Intel Xeon).", "searches for saddles and their ends with a learned potential, and not DFT (80 atoms): 24 s on one shared H100.", "rev-vdW-DF2 force constants of an adsorbate by finite differences in our DFT code, 2 runs (80 atoms): 523 to 585 s each on 16 vCPUs (AMD EPYC, Intel Xeon)."]}